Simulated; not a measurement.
{"formula": "SrSnF6", "space_group": "Fm-3m", "property": "relaxed structure and formation energy", "method": {"name": "r²SCAN", "program": "dft", "known_error": "On oxides and halides in our tests, it missed measured formation enthalpies by 0.07 eV per atom and volumes by 1% on average. Its competing phases and elements may have used any of our builds. Put on one zero, their energies agreed within 0.13 meV per atom in nine of ten, but about one magnetic run in fifty ended in another state."}, "notes": ["A learned potential took the relaxation's first steps, and DFT finished it. No distortion of lower symmetry was looked for, except any that an order of spins or orbitals brings, so the crystal may be unstable against one.", "The values with spin–orbit coupling rest on a further run, with no atom moved. All the others leave it out.", "The hull is built from a list of measured and predicted phases of these elements, in the same method. Most of those were relaxed by a learned potential and then loosely by DFT, which in a few left the potential's cell as it was.", "The formation energy is relative to fcc Sr (ferromagnetic in r²SCAN, unlike the real metal; the moments lower that metal by about 8 meV per Sr atom), grey Sn and F₂ molecules.", "The gap of a halide in r²SCAN is typically 25 to 35% too narrow, by our tests."], "values": {"formation_energy_eV_per_atom": -3.319, "energy_above_hull_meV_per_atom": 16, "cohesive_energy_eV_per_atom": 4.61, "band_gap_eV": 6.7, "gap_is_direct": true, "least_direct_gap_eV": 6.7, "density_g_per_cm3": 3.17, "volume_Å3_per_atom": 20.98, "magnetic_order": "none", "formation_energy_with_spin_orbit_eV_per_atom": -3.316, "band_gap_with_spin_orbit_eV": 6.7, "least_direct_gap_with_spin_orbit_eV": 6.7, "dimensions_of_bonding": 3, "is_polar": false, "nearest_neighbours_Å": {"Sn–F": 1.97, "Sr–F": 2.41}, "neighbours": {"Sr": "6 F at 2.41 Å [SrF₆ octahedron]", "Sn": "6 F at 1.97 Å [SnF₆ octahedron]", "F": "1 Sn at 1.97 Å and 1 Sr at 2.41 Å"}, "lowest_mixture_of_other_formulas": [{"formula": "Sr2SnF8", "space_group": "C2/m", "share_of_atoms": 0.688, "formation_energy_eV_per_atom": -3.574, "structure_is_from": "Alexandria"}, {"formula": "SnF4", "space_group": "I4/mmm", "share_of_atoms": 0.312, "formation_energy_eV_per_atom": -2.623, "structure_is_from": "the Materials Project"}], "energy_above_that_mixture_meV_per_atom": -43}, "structure": {"cell": {"a": 8.756}, "sites": [["Sr", "4a", 0, 0, 0], ["Sn", "4b", 0.5, 0.5, 0.5], ["F", "24e", 0.275, 0, 0]], "relaxed_in": "r²SCAN", "before_relaxation": {"source": "a calculated one, made by putting other elements into a structure from the Materials Project or the Crystallography Open Database and relaxing it with the learned potential PET-OMat", "space_group": "Fm-3m", "cell": {"a": 8.854}, "sites": [["Sr", "4a", 0, 0, 0], ["Sn", "4b", 0.5, 0.5, 0.5], ["F", "24e", 0.274, 0, 0]]}}, "notes_on_the_results": {"notes": ["Through its 6 F, Sr shares corners with 6 Sn. Through its 6 F, Sn shares corners with 6 Sr.", "The crystal lies 16 meV per atom above another structure of this formula, one from our own calculations in space group P4_2/m. That structure has a formation energy of −3.335 eV per atom and 14.6 Å³ per atom, and is listed with 16 atoms in its primitive cell. On its own mesh of k-points, that structure's gap is 6.2 eV in r²SCAN.", "The relaxed crystal is itself among the listed phases, one built by analogy with a form of CaSnF₆.", "No moments survive from a start with parallel spins.", "The band gap is direct, at Γ."]}, "run_times": {"relaxation_and_ground_state": ["The learned potential PET-MAD, first guess at the structure, which DFT may not use (8 atoms): 12 s on 4 vCPUs (AMD EPYC).", "r²SCAN single point, 3 runs (8 atoms): from 6 s (4×4×4 k-mesh) to 7 s (6×6×6 k-mesh) on 4 vCPUs (AMD EPYC), summing to 20 s.", "r²SCAN relaxation (8 atoms, 4×4×4 k-mesh, 5 steps): 8 s on 4 vCPUs (AMD EPYC).", "r²SCAN single point with band energies, 2 runs (8 atoms, 4×4×4 k-mesh): 4 s (bands at 2 k-points) and 9 s (bands at 32 k-points) on 4 vCPUs (AMD EPYC).", "r²SCAN+SOC single point with band energies (8 atoms, 4×4×4 k-mesh, bands at 7 k-points): 12 s on 4 vCPUs (AMD EPYC).", "Together these used 4.3 vCPU-minutes."]}}